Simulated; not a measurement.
{"formula": "CaCr2As2", "space_group": "I4/mmm", "property": "magnetocrystalline anisotropy and orbital moments", "method": {"name": "r²SCAN with spin–orbit coupling, in the projected form, by second variation, summed by tetrahedra", "program": "dft", "known_error": "On 20 ferromagnetic metals in our tests, given their measured structures and orders, it had the measured easy direction for 16 and the anisotropy constant within a factor of two for 10, but another order can reverse its sign. r²SCAN has no unique form for spins that can tilt. On 60 random magnets with small cells, in the DFT code but with smearing, older PAW data and coarser k-meshes, the spin–orbit part in its multicollinear form, which we trust less, differed from the projected form's by a median of 21%, and had the other sign for 6. In the projected form, second variation came within 10% of self-consistent runs for 56 of the 58 of those that had both."}, "notes": ["In the calculated order, spins are opposed in all of the Cr–Cr pairs at 2.84 Å and in none at 4.02 Å. The real crystal's pattern can be another.", "The anisotropy is for 0 K, and includes the dipolar energy. We haven't tested the orbital moments against measurements.", "The remaining notes are on the crystal's structure and ground state.", "r²SCAN puts the magnetic metals Cr, Fe and Co too low in energy beside many of their compounds, so one that has been made can seem unstable, most of all where that element is among its competing phases.", "r²SCAN can give a metal moments that are too large, or that the real one lacks, and can choose the wrong order.", "r²SCAN's large moments on Cr made several metals' volumes over 5% too large in our tests."], "structure": {"cell": {"a": 4.016, "c": 12.034}, "sites": [["Ca", "2a", 0, 0, 0], ["Cr", "4d", 0, 0.5, 0.25], ["As", "4e", 0, 0, 0.3748]], "relaxed_in": "r²SCAN", "starting_structure": "a calculated one from the Open Quantum Materials Database"}, "values": {"anisotropy_constant_MJ_per_m3": 0.68, "anisotropy_energy_meV_per_magnetic_atom": 0.21, "easy_axis": "c", "direction_is_clear_of_the_k_point_error": true, "orbital_moments_μB": {"spins along c": {"Cr": -0.006}, "spins along a": {"Cr": -0.011}}}, "ground_state": {"method": "r²SCAN", "program": "dft", "energy_above_hull_meV_per_atom": 36, "magnetic_order": "antiferromagnetic"}, "notes_on_the_results": {"notes": ["Spin–orbit coupling is added to the collinear state by second variation. In r²SCAN the spin moments within atomic spheres are Cr ±3.08 μB.", "The easy axis is c. Spins at right angles to it, along a, cost 0.207 meV per magnetic atom more, so K = 0.68 MJ/m³, to within about 0.02 from the k-points and how they are summed.", "In meV per magnetic atom, the energy along a less that along c is made of +0.155 from spin–orbit coupling in second variation with smearing, +0.000 from removing the smearing and +0.051 from the dipolar fields between the atoms (without a sample's shape). Half the change in each element's spin–orbit energy is Ca −0.001, Cr +0.040, As +0.115. That splits what two elements cause together equally between them, and would add up to the first part if second order were exact.", "Orbital moments are means over a site's atoms, projected on orthogonalised (Löwdin) atomic orbitals, in second variation, and positive where parallel to the atom's spin.", "The dipolar part is summed over the spin density of the run without spin–orbit coupling. It leaves out each atom's field on itself, taking an atom to be all the points that lie nearest to it. With touching spheres as the atoms, it would be +0.054 meV per magnetic atom, in place of +0.051.", "In its projected form, r²SCAN sees the spin density only along the direction that is being tested, so a tilt of the spins away from that direction has no exchange field.", "The finest k-mesh has 1,944 points. The directions' energies are summed on it by tetrahedra, which have no smearing but converge more slowly with the k-mesh. The density, the spin and orbital moments and the elements' shares have a Gaussian smearing of 0.1 eV. The PAW data and the cutoff, of 528 eV, are the defaults of the DFT code."]}, "run_times": {"this_property": ["r²SCAN single point (10 atoms, 243 k-points, spin-polarised): 10 s on 4 vCPUs (Intel Xeon).", "NumPy and SciPy, dipolar sum over the spin density: 4 s on 4 vCPUs (Intel Xeon).", "r²SCAN single point with force-theorem magnetic anisotropy, continued from the converged state (10 atoms, 243 k-points, 1,944-point k-mesh for the non-self-consistent bands, spin-polarised): 3.1 min on 4 vCPUs (Intel Xeon).", "Together these used 14 vCPU-minutes."]}}